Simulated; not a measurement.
{"formula": "La2Ge3Si", "space_group": "Pmm2", "property": "Bader charges", "method": {"name": "r²SCAN, with Bader's analysis of the density", "program": "our DFT code", "known_error": "In our tests on over 100 crystals, our DFT code's and VASP's mean charges of an element differed by 0.01 e in the median, and by about 0.3 e at most, in perchlorates, where our DFT code's match a calculation with all the electrons."}, "notes": ["Sites are numbered by element in the order of the structure's list, and are given only where an element's atoms differ by 0.05 e or more.", "A Bader charge is not an oxidation state: in a salt it's usually smaller, and in an alloy it also counts how the atoms share the space.", "Our own script averages the atoms' charges, and gives any maximum of the density on a bond between two like atoms of a non-metal or metalloid to those atoms.", "Electrons between the atoms, as in an electride, count as an atom's unless the density has a maximum there."], "caution": "The crystal's structure or ground state is in some doubt; see the notes after the results.", "values": {"mean_charges_e": {"La": 1.46, "Ge": -0.78, "Si": -0.58}, "charges_of_unlike_sites_e": {"Ge1": -0.86, "Ge2": -0.73, "Ge3": -0.75}, "mean_basin_volumes_Å3": {"La": 23.4, "Ge": 24.3, "Si": 22.1}}, "structure": {"cell": {"a": 4.083, "b": 4.346, "c": 7.988}, "sites": [["La", "1a", 0, 0, 0], ["La", "1c", 0.5, 0, 0.4909], ["Ge", "1b", 0, 0.5, 0.321], ["Ge", "1b", 0, 0.5, 0.6572], ["Ge", "1d", 0.5, 0.5, 0.8432], ["Si", "1d", 0.5, 0.5, 0.1557]], "relaxed_in": "r²SCAN", "starting_structure": "a calculated one from the Alexandria database"}, "ground_state": {"method": "r²SCAN", "program": "our DFT code", "energy_above_hull_meV_per_atom": 64, "magnetic_order": "none"}, "notes_on_the_results": {"notes": ["The remaining notes are on the crystal's structure and ground state.", "Another structure of this formula, one from OQMD in space group Imm2, lies 34 meV per atom below the crystal."]}, "run_times": {"this_property": ["Our DFT code, r²SCAN single point with Bader charges (6 atoms, 600 k-points): 40 s on 4 vCPUs (Intel Xeon)."]}}